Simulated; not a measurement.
{"formula": "TlBiMg2O6", "space_group": "R3", "property": "band gap", "method": {"name": "HSE06, without phonons or spin–orbit coupling, but for the values that name the coupling", "program": "dft", "known_error": "In our tests on 150 semiconductors to which it gave 1 to 4 eV, HSE06 missed the measured gap by 0.3 eV on average, and was up to about 1 eV too narrow in ionic ones."}, "notes": ["HSE06's band edges were sought on its k-mesh, at points where the ground state's bands lie at or near their edges, and where its own levels pointed to a narrower gap. So a place that symmetry doesn't fix is usually taken from those bands, and is only rough.", "The change that spin–orbit coupling makes to the gap is from HSE06 made self-consistent with it.", "Coordinates of k are in the reciprocal axes of the conventional cell."], "values": {"band_gap_eV": 1.99, "gap_type": "indirect", "valence_top_at": "near k = (0, 0, 0.43)", "conduction_bottom_at": "Γ", "least_direct_gap_eV": 2.04, "least_direct_gap_at": "Γ", "band_gap_with_spin_orbit_eV": 2.0, "least_direct_gap_with_spin_orbit_eV": 2.03}, "structure": {"cell": {"a": 5.401, "c": 14.38}, "sites": [["Tl", "3a", 0, 0, 0], ["Bi", "3a", 0, 0, 0.486], ["Mg", "3a", 0, 0, 0.2769], ["Mg", "3a", 0, 0, 0.7823], ["O", "9b", 0.0089, 0.6966, 0.878], ["O", "9b", 0.0278, 0.3951, 0.0485]], "relaxed_in": "r²SCAN", "starting_structure": "a calculated one from the Alexandria database"}, "ground_state": {"method": "r²SCAN", "program": "dft", "energy_above_hull_meV_per_atom": 0, "band_gap_eV": 1.21, "band_gap_with_spin_orbit_eV": 1.21, "magnetic_order": "none"}, "notes_on_the_results": {"notes": ["At their nearest, the two edges' k-points lie 0.19 Å⁻¹ apart."]}, "run_times": {"this_property": ["HSE06 single point with band energies, 2 runs (10 atoms): 9 s (3×3×3 k-mesh, bands at 1 k-point) and 43 s (5×5×5 k-mesh, bands at 4 k-points) on 16 vCPUs (Intel Xeon).", "HSE06+SOC single point with band energies (10 atoms, 3×3×3 k-mesh, bands at 1 k-point): 30 s on 16 vCPUs (AMD EPYC).", "Together these used 22 vCPU-minutes."]}}